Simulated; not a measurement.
{"formula": "Ba2Sn", "space_group": "Pnma", "property": "point defect", "of": {"defect": "Na on Ba's site", "site": ["Ba", "4c", 0.1533, 0.25, 0.5795]}, "method": {"name": "r²SCAN supercell at one k-point, searched from several starting structures in PBEsol, corrected for its size, and set against HSE06's band edges", "program": "VASP 6.6.1, with our DFT code for the band edges and the permittivity, and pydefect 0.10.1 for the correction", "known_error": "Twenty-four acceptors' levels were 0.26 eV from measured ones on average, and mostly too deep; formation energies were 0.5 eV off for Schottky and Frenkel pairs, nearly all in halides, and a like calculation of neutral oxygen vacancies was 0.8 eV off."}, "notes": ["Only the nearest neighbours are listed, so longer bonds may be left out."], "caution": "Some of these results are doubtful; see the notes after them.", "structure": {"cell": {"a": 8.816, "b": 5.672, "c": 10.656}, "sites": [["Ba", "4c", 0.0202, 0.25, 0.178], ["Ba", "4c", 0.1533, 0.25, 0.5795], ["Sn", "4c", 0.2491, 0.25, 0.8975]], "relaxed_in": "r²SCAN", "starting_structure": "a calculated one from the Materials Project"}, "values": {"host_band_gap_eV": 0.36, "stable_charges": [0, -1], "transition_levels": [{"charges": "0/-1", "above_valence_band_eV": 0.01, "below_conduction_band_eV": 0.36, "kind": "shallow acceptor"}], "formation_energy_with_fermi_level_at_valence_band_top_eV": {"0": 0.37, "-1": 0.38}, "formation_energy_with_fermi_level_in_mid_gap_eV": 0.2, "growth_for_these_energies": {"favours_the_defect": "most", "chemical_potentials_from_elements_at_0_K_eV": {"Na": -0.03, "Ba": -0.6}, "in_equilibrium_with": ["solid Ba₃Sn₂ from the Materials Project", "solid Na₂BaSn (structure by analogy)"]}}, "ground_state": {"method": "r²SCAN", "program": "our DFT code", "energy_above_hull_meV_per_atom": 0, "magnetic_order": "none"}, "notes_on_the_results": {"notes": ["Charges from +1 to −1 were calculated, in a supercell of 48 atoms whose images lie 13.8 Å apart. There, at one mean-value k-point, away from Γ, VASP relaxed nine defect structures with PBEsol, and then, with r²SCAN, the best at each charge that the defect held. A relaxation stops, often at its first step in the second functional, once it is predicted to gain under 4 meV more in the first or 8 meV in the second, and that gain is counted. One that runs out of steps may have up to 50 meV left. The size correction (after Kumagai and Oba) uses a static permittivity of 23 to 30 by axis, from our DFT code's perturbation theory with r²SCAN. That functional gives this crystal a direct gap of only 0.25 eV, so the permittivity is a rough one, from a coarse k-mesh that avoids the points of high symmetry. Of two sites it is on the one that is lowest at a charge of −1, by 0.14 eV in PBEsol. Its other charges were started only there, and on another site its levels may differ.", "Aligned by the mean electrostatic potential, HSE06's valence-band top lies 0.15 eV below r²SCAN's, and its conduction-band bottom 0.01 eV below r²SCAN's, whose gap is 0.22 eV with the supercell's settings. These values leave out spin–orbit coupling, which hardly changes the ground state's gap. Unless it is said below, a deep level stays put while those edges move, so its depth changes by that edge's shift.", "The level (0/−1) is shallow: no deeper state of its hole was found by a search that began in PBEsol, and a hydrogen-like model with a calculated band mass of 0.33 free-electron masses binds it by under 0.01 eV.", "At a charge of −1, it has 4 Sn at 3.50 to 3.52 Å and 8 Ba at 3.97 to 4.21 Å, where Ba had 4 Sn at 3.49 to 3.57 Å and 5 Ba at 4.13 to 4.24 Å.", "The remaining notes are on the crystal's structure and ground state.", "In r²SCAN, a gap as narrow as this crystal's is often half the real one, or less."]}, "run_times": {"this_property": ["Our DFT code, r²SCAN single point, 2 runs (12 atoms): 11 s (24 k-points) and 22 s (90 k-points) on 4 vCPUs (AMD EPYC).", "Our DFT code, HSE06 single point with band energies, 2 runs (12 atoms, 45 k-points): 2.4 min (bands at 3 k-points) and 3.1 min (bands at 7 k-points) on 32 vCPUs (AMD EPYC).", "Our DFT code, r²SCAN single point with band energies (12 atoms, 54 k-points, bands at 4 k-points): 16 s on 4 vCPUs (AMD EPYC).", "Our DFT code, r²SCAN DFPT permittivity and Born charges with their ground state (12 atoms, 16 k-points): 3.3 min on 16 vCPUs (AMD EPYC).", "Our DFT code, r²SCAN DFPT Γ-point phonons with their ground state (12 atoms, 16 k-points): 5.2 min on 16 vCPUs (AMD EPYC).", "pydefect, finite-size charge corrections, 8 runs: 2 s each on 4 vCPUs (Intel Xeon), summing to 16 s.", "Its runs, timed or not, include those on the perfect crystal, and any on an element, but not those behind its hull of competing phases."]}}